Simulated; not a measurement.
{"formula": "ThP2O7", "space_group": "Pa-3", "property": "spin–orbit splittings at the band edges", "method": {"name": "r²SCAN with spin–orbit coupling", "program": "dft", "known_error": "In our tests on 11 semiconductors with no atom heavier than tellurium, r²SCAN's split-off energies were typically 5% under the measured ones (in Carrier and Wei, arXiv:cond-mat/0403409), while its gaps are usually too narrow, and its spin splittings have had only one test against measurement (Sakano et al., arXiv:1205.3005)."}, "notes": ["The bands, and so the gap, were made self-consistent with spin–orbit coupling, with no atom moved.", "The crystal has an inversion, which with time reversal keeps every level twofold, so no band's spins are split.", "The remaining notes are on the crystal's structure and ground state.", "A real form can lie above another if it is made at high pressure or temperature. DFT can also misrank two forms, as r²SCAN puts rutile above anatase, and hcp Co above bcc.", "The gap in r²SCAN is typically 20 to 30% too narrow, by our tests."], "values": {"r²SCAN_gap_without_the_coupling_eV": 6.08, "r²SCAN_gap_with_the_coupling_eV": 6.07, "valence_top_at": "X", "conduction_bottom_at": "Γ", "valence_spin_splitting_meV": 0, "valence_spin_splitting_coefficient_α_eV_Å": 0, "conduction_spin_splitting_meV": 0, "conduction_spin_splitting_coefficient_α_eV_Å": 0}, "structure": {"cell": {"a": 8.983}, "sites": [["Th", "4a", 0, 0, 0], ["P", "8c", 0.3988, 0.3988, 0.3988], ["O", "4b", 0.5, 0.5, 0.5], ["O", "24d", 0.0557, 0.7392, 0.4291]], "relaxed_in": "r²SCAN", "starting_structure": "a calculated one from the Materials Project"}, "ground_state": {"method": "r²SCAN", "program": "dft", "energy_above_hull_meV_per_atom": 19, "magnetic_order": "none"}, "notes_on_the_results": {"notes": ["Without the coupling, neither edge is a threefold level that lies clear of the other bands, so no split-off energy is given.", "The remaining notes are on the crystal's structure and ground state.", "Another structure of this formula, one built by analogy with a form of UP₂O₇, in space group P2_12_12_1, lies 7 meV per atom below the crystal."]}, "run_times": {"this_property": ["r²SCAN+SOC single point with band energies (40 atoms, 3×3×3 k-mesh, with a search for the band edges over many further k-points): 19 s on 16 vCPUs (AMD EPYC)."]}}